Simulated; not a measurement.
{"formula": "YNbN2", "space_group": "P6_3/mmc", "property": "effective masses", "method": {"name": "r²SCAN without spin–orbit coupling or phonons, as the bare bands' conductivity masses, averaged over each edge's carriers at 300 K", "program": "The DFT code and BoltzTraP2 26.3.1", "known_error": "Our tests don't cover masses that fail their checks, or that are from a gap under 0.1 eV."}, "notes": ["Carrier masses, by BoltzTraP2 on the DFT code's bands in r²SCAN without spin–orbit coupling, whose gap is 0.07 eV. They are averaged over the carriers in all of a band edge's valleys at 300 K, with one relaxation time. The figures in these notes are only a guide, and aren't given as values."], "caution": "Some of these results are doubtful; see the notes after them.", "structure": {"cell": {"a": 3.188, "c": 11.062}, "sites": [["Y", "2a", 0, 0, 0], ["Nb", "2c", "1/3", "2/3", 0.25], ["N", "4f", "1/3", "2/3", 0.632]], "relaxed_in": "r²SCAN", "starting_structure": "a calculated one, made by putting other elements into a structure from the Materials Project or the Crystallography Open Database and relaxing it with the learned potential PET-OMat"}, "values": {"electron_mass_mₑ": null, "hole_mass_mₑ": null}, "ground_state": {"method": "r²SCAN", "program": "dft", "energy_above_hull_meV_per_atom": 0, "magnetic_order": "none"}, "notes_on_the_results": {"notes": ["Electrons, whose edge lies at M: 0.52 mₑ in the ab plane and 0.20 along c, with a harmonic mean of 0.34. Their density-of-states mass, with all bands and valleys, is 0.86 mₑ. At the edge's own wavevector, the next band lies 2.18 eV higher. Among the states within 0.1 eV of the edge, that vertical distance falls to about 1.71 eV.", "Holes, whose edge lies at Γ: 0.083 mₑ in the ab plane and 1.55 along c, with a harmonic mean of 0.12. Their density-of-states mass, with all bands and valleys, is 0.20 mₑ. At the edge's own wavevector, the next band lies 0.86 eV lower. Among the states within 0.1 eV of the edge, that vertical distance falls to about 0.39 eV.", "With a gap under 0.1 eV the masses are unsure, since a slight error in the levels could close it, or change a light mass greatly.", "The remaining notes are on the crystal's structure and ground state.", "In r²SCAN, a gap as narrow as this crystal's is often half the real one, or less."]}, "run_times": {"this_property": ["r²SCAN single point with band energies, 4 runs (8 atoms, 576 k-points): from 10 s (bands at 63 k-points) to 17 s (bands at 142 k-points) on 4 vCPUs, summing to 51 s.", "r²SCAN single point with band energies, 2 runs (8 atoms, 576 k-points, bands at 320 k-points): 6 to 7 s each on 16 vCPUs (AMD EPYC).", "BoltzTraP2, band interpolation and Boltzmann transport (8 atoms, 4 bands, 425 irreducible k-points): 58 s on 4 vCPUs (AMD EPYC).", "Together these used 11 vCPU-minutes."]}}